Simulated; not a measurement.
{"formula": "ScHBrCl", "space_group": "P-6m2", "property": "relaxed structure and formation energy", "method": {"name": "r²SCAN+rVV10", "program": "dft", "known_error": "On layered crystals in our tests, it missed measured formation enthalpies by 0.08 eV per atom and volumes by 1.9% on average. Its competing phases and elements may have used any of our builds. Put on one zero, their energies agreed within 0.13 meV per atom in nine of ten, but about one magnetic run in fifty ended in another state."}, "notes": ["A learned potential took the relaxation's first steps, and DFT finished it. No distortion of lower symmetry was looked for, except any that an order of spins or orbitals brings, so the crystal may be unstable against one.", "The hull is built from a list of measured and predicted phases of these elements, in the same method. Most of those were relaxed by a learned potential and then loosely by DFT, which in a few left the potential's cell as it was.", "In our tests the cohesive energies of 22 transition metals missed by 0.4 eV per atom on average, and a compound carries its elements' errors in proportion.", "The formation energy leaves out zero-point energy, which matters with so much hydrogen.", "A label such as Sc1 counts that element's sites, in the structure's order.", "Our list of phases has no other structure of this formula, so none was compared.", "The gap of a halide in r²SCAN+rVV10 is typically 25 to 35% too narrow, by our tests."], "values": {"formation_energy_eV_per_atom": -1.711, "energy_above_hull_meV_per_atom": 5, "cohesive_energy_eV_per_atom": 4.05, "band_gap_eV": 2.93, "gap_is_direct": false, "least_direct_gap_eV": 2.94, "density_g_per_cm3": 3.72, "volume_Å3_per_atom": 18.0, "magnetic_order": "none", "dimensions_of_bonding": 2, "is_polar": false, "nearest_neighbours_Å": {"Sc–H": 2.04, "Sc–Cl": 2.64, "Sc–Br": 2.75}, "neighbours": {"Sc1": "3 H at 2.04 Å and 6 Cl at 2.64 Å", "Sc2": "3 H at 2.04 Å and 6 Br at 2.75 Å [ScH₃Br₆ tricapped trigonal prism]", "H1": "3 Sc at 2.04 Å", "H2": "3 Sc at 2.04 Å", "Br": "3 Sc at 2.75 Å", "Cl": "3 Sc at 2.64 Å"}, "shortest_distances_of_other_pairs_Å": {"Sc–Sc": 3.53}, "lowest_mixture_of_other_formulas": [{"formula": "ScHBr2", "space_group": "P6_3/mmc", "share_of_atoms": 0.5, "formation_energy_eV_per_atom": -1.528, "structure_is_from": "OQMD"}, {"formula": "ScHCl2", "space_group": "P6_3/mmc", "share_of_atoms": 0.5, "formation_energy_eV_per_atom": -1.904, "structure_is_from": "OQMD"}], "energy_above_that_mixture_meV_per_atom": 5}, "structure": {"cell": {"a": 3.528, "c": 13.363}, "sites": [["Sc", "1a", 0, 0, 0], ["Sc", "1b", 0, 0, 0.5], ["H", "1c", "1/3", "2/3", 0], ["H", "1f", "2/3", "1/3", 0.5], ["Br", "2h", "1/3", "2/3", 0.3614], ["Cl", "2i", "2/3", "1/3", 0.1257]], "relaxed_in": "r²SCAN+rVV10", "before_relaxation": {"source": "a calculated one from the Open Quantum Materials Database", "space_group": "P-6m2", "cell": {"a": 3.544, "c": 13.742}, "sites": [["Sc", "1a", 0, 0, 0], ["Sc", "1b", 0, 0, 0.5], ["H", "1c", "1/3", "2/3", 0], ["H", "1f", "2/3", "1/3", 0.5], ["Br", "2h", "1/3", "2/3", 0.3647], ["Cl", "2i", "2/3", "1/3", 0.1227]]}}, "notes_on_the_results": {"notes": ["Through its 3 H and 6 Cl, Sc1 shares faces with 6 Sc. Through its 3 H and 6 Br, Sc2 shares faces with 6 Sc.", "The strongest bonds, judged by their lengths, form layers, and the shortest contact between those is Br–Cl at 3.75 Å.", "The formation energy is relative to hcp Sc (ferromagnetic in r²SCAN+rVV10, unlike the real metal; the moments lower that metal by about 40 meV per Sc atom), H₂ molecules, solid Br₂ and Cl₂ molecules.", "No moments survive from a start with parallel spins.", "The band gap is indirect, from a point near k = (0.04, 0.03, 0) to Γ. At their nearest, the two edges' k-points lie 0.12 Å⁻¹ apart. The least direct gap lies at a point near k = (0.03, 0.01, 0). Here k is in the reciprocal axes of the conventional cell."]}, "run_times": {"relaxation_and_ground_state": ["The learned potential PET-MAD, first guess at the structure, which DFT may not use (8 atoms): 15 s on 4 vCPUs (AMD EPYC).", "r²SCAN+rVV10 single point (8 atoms, 98 k-points, spin-polarised): 8 s on 4 vCPUs (AMD EPYC).", "r²SCAN+rVV10 relaxation (8 atoms, 98 k-points, 7 steps): 10 s on 4 vCPUs (AMD EPYC).", "r²SCAN+rVV10 relaxation (8 atoms, 363 k-points, 2 steps): 7 s on 16 vCPUs (Intel Xeon).", "r²SCAN+rVV10 single point with band energies, 3 runs (8 atoms, 98 k-points): from 5 s (bands at 14 k-points) to 9 s (bands at 52 k-points) on 4 vCPUs (AMD EPYC), summing to 20 s.", "Together these used 5.4 vCPU-minutes."]}}